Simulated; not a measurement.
{"material": "amorphous SiO₂/largely crystalline HfO₂ with an oxide layer of 50% Al and 50% Dy", "family": "dipole layers between amorphous silica and largely crystalline hafnia", "design": {"dopant": "Al", "codopant": "Dy", "share": 50}, "added_cations_1e14_per_cm2": {"Al": 3.63, "Dy": 3.63}, "method": "Learned potentials made this structure. NEP89 quenched the two films, and PET-MAD relaxed them, and then, with every mass set to 25 u, melted the middle of the stack at 5000 K, held it at 3200 K for 4.5 ps, cooled it to 1400 K in 9 ps and then to 100 K, and relaxed it. r²SCAN in our DFT code at 500 eV (PAW, Γ point, dipole correction) then relaxed it for up to 12 steps, towards 0.12 eV/Å. Atoms tagged 0 stayed where the potentials put them, and those tagged 2 moved as one body. The undoped stacks' and crystalline oxides' values were calculated beforehand in our DFT code, with the same PAW files. A threshold shift is the vacuum step of a blank, which is the same stack with a layer of HfO₂, less this stack's. The learned potential is poor for open 4f shells, so it melted Y in place of Dy, and only the DFT relaxation tells the two apart. There Dy is trivalent, with its 4f electrons held in the core, so their levels are left out of the gap.", "check_against_measurements": "This method missed its check: for six elements, differences between mean shifts were 0.32 V off, where 0.25 was allowed and predicting no change gives 0.44. That supports a large change's direction, and not its size. The other quantities are unchecked. Measured with Al alone, in other stacks: +40 mV for each 10¹⁴/cm² (Suarez-Segovia et al., IEEE Electron Device Letters), and +0.12 V for 0.56 nm of its oxide (Zheng et al., IEEE Transactions on Electron Devices, 2022). Measured with Dy alone, in other stacks: about −0.25 V from a 1 nm cap, of which an unknown share reached the interface (Van Elshocht et al., Journal of Vacuum Science and Technology B 27, 209, 2009).", "limits": "There is no silicon channel, gate metal or fixed charge, and the layer was put at the interface by hand. The potentials have no explicit long-range electrostatics. PET-MAD's energies favour large dipoles more than r²SCAN's do, so it probably exaggerates differences between layers. The slab's free faces can set its gap. The melt's height is fixed by an assumed volume for each oxide, which the added thickness mostly repeats.", "note": "This is one small glass. Its step scatters from glass to glass by 0.6 to 1.2 V, depending on the layer, so only the mean of many is a prediction. A state's shares are as our DFT code divides it among the atoms, and another division would give other shares.", "caution": "Some of these results are doubtful; see the notes after them.", "zero_of_the_shifts": "The blank only adds HfO₂ to HfO₂, which should shift nothing, yet its vacuum step lies 0.26 ± 0.05 V from that of the stack with no layer, for an unknown cause. So the zero of these shifts is unsure by about that much, and those from the blank were mostly more negative than the measured ones. This layer's mean shift is negative from the blank and positive from the stack with no layer, so the calculation doesn't show which way it moves a threshold.", "threshold_shift_of_all_cells_V": {"mean": -0.203, "standard_error": 0.077, "cells": 127, "mean_from_the_stack_with_no_layer": 0.067}, "r2SCAN": {"vacuum_step_hafnia_less_silica_eV": 1.059, "slab_gap_eV": 3.046, "highest_filled_state_shares": {"O": 0.96, "Si": 0.0, "Hf": 0.04, "Al": 0.0, "Dy": 0.0}, "lowest_empty_state_shares": {"O": 0.69, "Si": 0.19, "Hf": 0.02, "Al": 0.01, "Dy": 0.09}, "threshold_shift_V": -1.855, "largest_force_left_eV_per_angstrom": 0.284, "dopants": {"Al": {"effective_coordination_number": 4.44, "oxygen_bond_angstrom": 1.807, "share_of_its_oxygens_on_Si": 0.19, "share_of_its_oxygens_on_Hf": 0.75}, "Dy": {"effective_coordination_number": 4.46, "oxygen_bond_angstrom": 2.231, "share_of_its_oxygens_on_Si": 0.24, "share_of_its_oxygens_on_Hf": 0.82}}, "Si_O_Si_bridges": 44, "oxygens_on_one_Si": 8, "O_O_bonds": 0}, "structure_from_the_learned_potentials": {"cell_angstrom": [10.5, 10.5, 29.0], "elements": "O Si O O Si O O O Si O O O Si Si O O Si O O Si Si Si O O O O O O O Si Si O O Si O Si Si O Si O O O O O O O Si O O Si O Si O Si O Si O O O Si O O O Si O O Si Si O O O O O O Hf O O Hf O Hf O Hf O O Hf O O O O O O Hf O O Hf Hf O O Hf O Hf O O O O O O Hf Hf Hf O Hf O Hf Hf O Hf O O O O Hf O O O Hf Hf O O Hf O O O Hf O O Hf O O O Hf O O O O Al O Dy Al O Dy O O O Al O Dy O O Al O O O Dy", "tags": "11101001111001111000000001101101110011010000100011111010011010010000101122212222121121212211212111112211211111222112112211221221122212111222122111111111111111111111", "positions_angstrom": [[10.22, 8.212, 12.468], [8.874, 9.406, 16.598], [5.984, 6.174, 9.228], [5.727, 4.44, 7.43], [4.874, 8.682, 11.541], [9.86, 3.636, 6.03], [4.069, 10.345, 7.769], [8.032, 7.595, 10.713], [0.64, 1.564, 12.065], [6.829, 3.832, 9.793], [5.163, 7.708, 12.776], [3.89, 1.062, 5.426], [5.192, 7.603, 6.214], [6.086, 0.885, 10.929], [0.88, 4.656, 10.102], [3.195, 5.787, 9.283], [1.583, 5.998, 9.413], [2.062, 2.992, 5.779], [9.553, 6.292, 6.188], [6.739, 4.906, 8.588], [4.602, 10.347, 6.224], [10.162, 10.208, 6.656], [0.714, 2.523, 7.966], [4.682, 3.587, 5.342], [3.867, 2.398, 7.685], [7.825, 8.726, 13.138], [2.177, 1.21, 12.387], [0.279, 1.008, 5.859], [8.849, 2.224, 9.151], [8.481, 8.636, 9.488], [3.622, 2.554, 6.065], [1.324, 7.149, 10.563], [4.871, 1.456, 11.941], [8.741, 8.586, 11.861], [6.201, 0.14, 6.391], [4.479, 6.776, 9.058], [0.869, 7.132, 12.141], [0.478, 1.583, 10.456], [4.22, 1.172, 8.711], [3.205, 1.041, 9.97], [7.399, 4.626, 5.454], [4.439, 8.884, 5.516], [8.222, 4.952, 7.901], [5.248, 6.187, 5.42], [5.694, 1.251, 9.397], [1.017, 6.368, 7.896], [5.783, 4.693, 5.837], [9.318, 7.638, 8.524], [0.138, 5.682, 12.396], [0.037, 4.377, 11.478], [3.598, 9.652, 11.869], [3.419, 0.708, 11.549], [0.052, 4.296, 16.012], [8.778, 4.847, 6.354], [6.083, 9.787, 11.172], [7.301, 9.563, 6.894], [8.658, 9.953, 6.115], [0.562, 3.191, 12.543], [1.981, 7.389, 13.271], [10.303, 7.266, 7.28], [7.356, 1.816, 11.346], [10.142, 0.188, 8.21], [4.367, 7.405, 7.585], [8.042, 2.938, 10.337], [7.586, 9.566, 8.496], [0.325, 8.695, 6.626], [10.347, 1.604, 8.978], [0.586, 2.57, 6.351], [9.026, 3.896, 11.192], [6.732, 8.081, 6.491], [9.082, 9.677, 10.634], [4.436, 7.921, 10.188], [8.78, 9.499, 21.643], [5.281, 6.776, 21.843], [1.782, 8.25, 23.228], [5.837, 7.775, 19.401], [3.523, 1.854, 23.652], [0.028, 0.414, 22.122], [5.274, 4.246, 21.646], [0.028, 5.662, 22.129], [7.06, 3.862, 15.524], [5.283, 8.249, 23.233], [4.818, 3.512, 17.116], [3.292, 2.958, 19.783], [7.029, 0.412, 22.13], [2.19, 9.793, 16.41], [7.027, 1.852, 23.657], [8.193, 2.849, 18.223], [0.031, 9.545, 23.596], [1.779, 6.775, 21.84], [0.003, 5.634, 19.886], [7.034, 6.553, 18.536], [1.778, 1.526, 21.836], [0.267, 6.843, 16.242], [8.775, 2.998, 23.233], [10.321, 6.969, 18.239], [5.406, 0.453, 17.91], [9.458, 2.432, 14.895], [8.77, 9.826, 19.428], [5.869, 6.283, 14.905], [1.775, 2.998, 23.23], [7.034, 9.545, 23.606], [3.077, 1.585, 17.387], [7.02, 0.116, 20.03], [3.531, 7.106, 23.652], [8.174, 10.45, 17.579], [1.639, 7.656, 18.71], [4.539, 2.205, 18.559], [9.006, 4.09, 19.563], [8.734, 3.58, 16.508], [0.028, 1.851, 23.653], [3.529, 5.663, 22.127], [8.78, 6.776, 21.842], [4.108, 10.278, 16.444], [3.236, 2.84, 15.693], [8.778, 1.529, 21.84], [1.848, 4.221, 19.559], [5.422, 5.974, 17.422], [3.533, 9.548, 23.604], [0.032, 7.103, 23.657], [2.054, 4.548, 14.68], [3.502, 6.754, 18.153], [5.286, 9.496, 21.647], [5.279, 1.525, 21.843], [7.219, 5.285, 19.965], [8.782, 8.249, 23.23], [7.028, 5.661, 22.131], [0.214, 3.117, 19.342], [3.347, 5.788, 19.881], [3.528, 0.412, 22.126], [7.019, 4.294, 23.607], [1.785, 9.497, 21.643], [3.609, 0.233, 19.956], [5.275, 3.0, 23.232], [4.439, 1.37, 15.071], [10.499, 0.098, 19.914], [5.263, 9.646, 19.523], [8.77, 4.248, 21.649], [7.033, 7.102, 23.658], [1.776, 4.247, 21.646], [6.543, 8.094, 14.558], [0.021, 4.294, 23.603], [3.524, 4.297, 23.604], [4.577, 4.102, 14.631], [1.656, 1.991, 14.962], [1.436, 5.506, 16.084], [7.362, 0.79, 14.255], [6.056, 2.322, 14.03], [0.583, 3.287, 14.619], [7.845, 8.199, 16.17], [3.76, 6.191, 14.086], [5.041, 9.098, 15.209], [8.801, 5.379, 17.79], [10.072, 0.716, 12.838], [5.623, 4.806, 16.017], [9.663, 9.932, 15.257], [1.073, 8.555, 15.199], [2.873, 6.78, 15.968], [10.176, 8.982, 17.561], [9.079, 0.814, 14.284], [3.912, 8.812, 18.084], [8.629, 7.806, 19.099], [2.117, 5.052, 17.673], [1.812, 9.854, 18.86]]}, "structure_after_r2SCAN": {"cell_angstrom": [10.5, 10.5, 29.0], "elements": "O Si O O Si O O O Si O O O Si Si O O Si O O Si Si Si O O O O O O O Si Si O O Si O Si Si O Si O O O O O O O Si O O Si O Si O Si O Si O O O Si O O O Si O O Si Si O O O O O O Hf O O Hf O Hf O Hf O O Hf O O O O O O Hf O O Hf Hf O O Hf O Hf O O O O O O Hf Hf Hf O Hf O Hf Hf O Hf O O O O Hf O O O Hf Hf O O Hf O O O Hf O O Hf O O O Hf O O O O Al O Dy Al O Dy O O O Al O Dy O O Al O O O Dy", "tags": "11101001111001111000000001101101110011010000100011111010011010010000101122212222121121212211212111112211211111222112112211221221122212111222122111111111111111111111", "positions_angstrom": [[10.308, 8.361, 12.408], [8.959, 9.603, 16.453], [5.988, 6.18, 9.22], [5.727, 4.44, 7.43], [4.9, 8.737, 11.488], [9.86, 3.636, 6.03], [4.069, 10.345, 7.769], [8.103, 7.649, 10.73], [0.667, 1.676, 12.026], [6.826, 3.838, 9.783], [5.249, 7.756, 12.685], [3.89, 1.062, 5.426], [5.192, 7.603, 6.214], [6.087, 0.937, 10.916], [0.881, 4.697, 10.061], [3.206, 5.783, 9.284], [1.594, 6.028, 9.402], [2.062, 2.992, 5.779], [9.553, 6.292, 6.188], [6.739, 4.906, 8.588], [4.602, 10.347, 6.224], [10.162, 10.208, 6.656], [0.714, 2.523, 7.966], [4.682, 3.587, 5.342], [3.867, 2.398, 7.685], [7.891, 8.842, 13.1], [2.187, 1.262, 12.36], [0.279, 1.008, 5.859], [8.854, 2.238, 9.122], [8.509, 8.664, 9.486], [3.622, 2.554, 6.065], [1.335, 7.208, 10.502], [4.865, 1.524, 11.884], [8.808, 8.695, 11.841], [6.201, 0.14, 6.391], [4.479, 6.776, 9.058], [0.895, 7.211, 12.091], [0.528, 1.624, 10.415], [4.22, 1.172, 8.711], [3.193, 1.05, 9.946], [7.399, 4.626, 5.454], [4.439, 8.884, 5.516], [8.222, 4.952, 7.901], [5.248, 6.187, 5.42], [5.696, 1.285, 9.37], [1.017, 6.368, 7.896], [5.783, 4.693, 5.837], [9.318, 7.638, 8.524], [0.065, 5.803, 12.302], [0.025, 4.464, 11.431], [3.623, 9.695, 11.843], [3.43, 0.751, 11.532], [0.105, 4.459, 15.946], [8.778, 4.847, 6.354], [6.096, 9.836, 11.108], [7.301, 9.563, 6.894], [8.658, 9.953, 6.115], [0.614, 3.303, 12.45], [2.047, 7.443, 13.158], [10.303, 7.266, 7.28], [7.372, 1.848, 11.306], [10.142, 0.188, 8.21], [4.367, 7.405, 7.585], [8.058, 2.957, 10.315], [7.586, 9.566, 8.496], [0.325, 8.695, 6.626], [10.347, 1.604, 8.978], [0.586, 2.57, 6.351], [9.024, 3.952, 11.138], [6.732, 8.081, 6.491], [9.114, 9.75, 10.576], [4.434, 7.954, 10.149], [8.788, 10.003, 21.485], [5.288, 7.28, 21.685], [1.789, 8.754, 23.07], [6.739, 8.649, 19.283], [3.53, 2.358, 23.494], [0.035, 0.918, 21.964], [5.281, 4.751, 21.488], [0.035, 6.167, 21.971], [6.947, 4.043, 15.569], [5.29, 8.753, 23.075], [4.487, 3.9, 16.986], [3.223, 3.333, 19.65], [7.036, 0.916, 21.972], [2.406, 9.86, 16.225], [7.034, 2.356, 23.499], [8.179, 3.233, 18.155], [0.038, 10.049, 23.438], [1.786, 7.28, 21.682], [0.044, 6.03, 19.762], [7.289, 7.05, 18.294], [1.785, 2.03, 21.678], [0.466, 7.088, 15.848], [8.782, 3.503, 23.075], [10.652, 7.239, 17.95], [5.456, 0.844, 17.743], [9.342, 2.725, 14.711], [8.647, 10.05, 19.374], [5.902, 6.412, 14.823], [1.782, 3.502, 23.072], [7.041, 10.05, 23.448], [3.007, 1.743, 17.218], [7.038, 0.726, 19.886], [3.538, 7.61, 23.494], [8.301, 10.637, 17.453], [1.824, 8.149, 18.522], [4.377, 2.476, 18.436], [9.014, 4.528, 19.448], [8.708, 3.905, 16.448], [0.035, 2.355, 23.495], [3.536, 6.167, 21.969], [8.787, 7.28, 21.684], [4.258, 10.444, 16.328], [3.203, 2.95, 15.481], [8.785, 2.033, 21.682], [1.788, 4.615, 19.467], [5.578, 6.333, 17.404], [3.54, 10.052, 23.446], [0.039, 7.607, 23.499], [2.039, 4.635, 14.515], [3.536, 7.049, 17.964], [5.293, 10.0, 21.489], [5.286, 2.029, 21.685], [7.312, 5.845, 19.787], [8.789, 8.754, 23.072], [7.035, 6.165, 21.973], [0.194, 3.491, 19.233], [3.394, 6.157, 19.702], [3.535, 0.916, 21.968], [7.026, 4.798, 23.449], [1.792, 10.001, 21.485], [3.65, 0.689, 19.733], [5.282, 3.504, 23.074], [4.478, 1.537, 14.923], [10.431, 0.382, 19.666], [5.4, 10.093, 19.39], [8.777, 4.752, 21.491], [7.04, 7.606, 23.5], [1.783, 4.751, 21.488], [6.602, 8.204, 14.504], [0.028, 4.798, 23.445], [3.531, 4.801, 23.446], [4.575, 4.236, 14.458], [1.556, 2.092, 14.844], [1.5, 5.679, 15.885], [7.291, 0.951, 14.087], [6.101, 2.596, 13.986], [0.529, 3.439, 14.558], [7.894, 8.362, 16.127], [3.839, 6.26, 13.904], [5.136, 9.272, 15.048], [8.871, 5.715, 17.58], [10.027, 0.883, 12.739], [5.531, 5.07, 16.023], [9.564, 10.184, 15.042], [0.999, 8.967, 14.975], [3.173, 6.635, 15.882], [10.423, 9.174, 17.056], [8.986, 1.074, 14.148], [4.285, 8.99, 17.984], [9.07, 8.114, 18.821], [1.779, 5.627, 17.661], [1.791, 10.331, 18.715]]}, "notes_on_the_results": {"known_limit": "Where our DFT code holds a lanthanide's 4f shell in the core, it uses pslibrary's PAW files with an added f projector. That projector was set by agreement with VASP, so a repeat in VASP isn't wholly independent. "}, "run_times": ["melt and quench of 2 cells with the learned potential PET-MAD, 64 runs (164 atoms): 2,225 to 6,183 s each on 4 vCPUs (AMD EPYC, Intel Xeon).", "r²SCAN relaxation in our DFT code, 128 runs (164 atoms): 113 to 864 s each on 16 vCPUs (AMD EPYC, Intel Xeon).", "HSE06 single point in our DFT code, 4 runs (164 atoms): 510 to 821 s each on 16 vCPUs (AMD EPYC, Intel Xeon)."]}